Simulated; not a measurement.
{"formula": "TlCa2PuCl8", "space_group": "P2/m", "property": "Bader charges", "method": {"name": "r²SCAN+U (U = 1 eV on Pu), with Bader's analysis of the density", "program": "our DFT code", "known_error": "In our tests on over 100 crystals, our DFT code's and VASP's mean charges of an element differed by 0.01 e in the median, and by about 0.3 e at most, in perchlorates, where our DFT code's match a calculation with all the electrons."}, "notes": ["Sites are numbered by element in the order of the structure's list, and are given only where an element's atoms differ by 0.05 e or more.", "A Bader charge is not an oxidation state: in a salt it's usually smaller, and in an alloy it also counts how the atoms share the space.", "Our own script averages the atoms' charges, and gives any maximum of the density on a bond between two like atoms of a non-metal or metalloid to those atoms.", "The values leave out spin–orbit coupling.", "The remaining notes are on the crystal's structure and ground state.", "With spin–orbit coupling a gap in r²SCAN+U is usually too narrow, so it needn't be nearer the real one than the gap without.", "r²SCAN+U can choose the wrong magnetic order, or give one to a crystal that really has none."], "caution": "The crystal's structure or ground state is in some doubt; see the notes after the results.", "structure": {"cell": {"a": 6.457, "b": 8.625, "c": 6.643, "beta": 90.35}, "sites": [["Tl", "1a", 0, 0, 0], ["Ca", "2l", 0.5, 0.2457, 0.5], ["Pu", "1b", 0, 0.5, 0], ["Cl", "2m", 0.2738, 0, 0.6254], ["Cl", "2n", 0.267, 0.5, 0.6645], ["Cl", "4o", 0.2526, 0.2832, 0.1655]], "relaxed_in": "r²SCAN+U (U = 1 eV on Pu)", "starting_structure": "a calculated one from the Alexandria database"}, "values": {"mean_charges_e": {"Tl": 0.76, "Ca": 1.62, "Pu": 2.09, "Cl": -0.76}, "charges_of_unlike_sites_e": {"Cl1": -0.79, "Cl2": -0.78, "Cl3": -0.74}, "mean_basin_volumes_Å3": {"Tl": 31.1, "Ca": 13.9, "Pu": 20.8, "Cl": 35.2}}, "ground_state": {"method": "r²SCAN+U", "program": "our DFT code", "energy_above_hull_meV_per_atom": 58, "magnetic_order": "ferromagnetic", "kind_of_order_is_decided_in_this_method": false}, "notes_on_the_results": {"notes": ["The basins leave out 2% of the cell, where the density is under 0.001 electrons per bohr³.", "The remaining notes are on the crystal's structure and ground state.", "The ground state's moments on plutonium are the spins alone, without the orbital moments that spin–orbit coupling brings. The real moments on plutonium, and their order, may be quite different, or they may vanish.", "The magnetic order is undecided, since the lowest states are too close to rank with confidence."]}, "run_times": {"this_property": ["Our DFT code, r²SCAN+U single point with Bader charges (12 atoms, 108 k-points, spin-polarised): 73 s on 16 vCPUs (Intel Xeon)."]}}